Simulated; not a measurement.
{"formula": "C10H14O3S2", "space_group": "P2_1", "property": "spin–orbit splittings at the band edges", "method": {"name": "r²SCAN with spin–orbit coupling", "program": "dft", "known_error": "In our tests on 11 semiconductors with no atom heavier than tellurium, r²SCAN's split-off energies were typically 5% under the measured ones (in Carrier and Wei, arXiv:cond-mat/0403409), while its gaps are usually too narrow, and its spin splittings have had only one test against measurement (Sakano et al., arXiv:1205.3005)."}, "notes": ["The bands, and so the gap, were made self-consistent with spin–orbit coupling, with no atom moved.", "Coordinates of k are in the reciprocal axes of the conventional cell.", "The remaining notes are on the crystal's structure and ground state.", "In a crystal of molecules, the gap in r²SCAN+rVV10 was typically 35 to 45% narrower than by G₀W₀ in our tests."], "values": {"r²SCAN_gap_without_the_coupling_eV": 2.76, "r²SCAN_gap_with_the_coupling_eV": 2.76, "valence_top_at": "zone-boundary point k = (0.5, 0, 0)", "conduction_bottom_at": "near k = (0.1, 0, −0.31)", "valence_spin_splitting_meV": 0, "valence_spin_splitting_coefficient_α_eV_Å": "under 0.05", "conduction_spin_splitting_meV": 1}, "structure": {"cell": {"a": 5.151, "b": 9.799, "c": 10.791, "beta": 95.98}, "sites": [["C", "2a", 0.0216, 0, 0.1051], ["C", "2a", 0.1079, 0.9138, 0.2189], ["C", "2a", 0.0818, 0.7215, 0.7453], ["C", "2a", 0.2239, 0.9969, 0.3294], ["C", "2a", 0.2616, 0.8356, 0.7198], ["C", "2a", 0.2731, 0.9589, 0.8058], ["C", "2a", 0.3475, 0.0864, 0.737], ["C", "2a", 0.3902, 0.4393, 0.3864], ["C", "2a", 0.4221, 0.5616, 0.3347], ["C", "2a", 0.4305, 0.8285, 0.6325], ["H", "2a", 0.0968, 0.2602, 0.2195], ["H", "2a", 0.0583, 0.436, 0.9726], ["H", "2a", 0.0558, 0.3521, 0.7568], ["H", "2a", 0.0812, 0.9768, 0.8386], ["H", "2a", 0.178, 0.0634, 0.0745], ["H", "2a", 0.1806, 0.1095, 0.6675], ["H", "2a", 0.2574, 0.8434, 0.1926], ["H", "2a", 0.2357, 0.4207, 0.4453], ["H", "2a", 0.2847, 0.9309, 0.4086], ["H", "2a", 0.2949, 0.6474, 0.3486], ["H", "2a", 0.3957, 0.054, 0.3076], ["H", "2a", 0.4102, 0.8597, 0.9543], ["H", "2a", 0.4398, 0.7379, 0.5752], ["H", "2a", 0.5073, 0.1786, 0.8867], ["O", "2a", 0.2521, 0.7075, 0.9877], ["O", "2a", 0.3768, 0.2001, 0.8168], ["O", "2a", 0.4661, 0.9396, 0.9094], ["S", "2a", 0.0049, 0.6139, 0.6105], ["S", "2a", 0.243, 0.6154, 0.874]], "relaxed_in": "r²SCAN+rVV10", "starting_structure": "a measured one from the Crystallography Open Database"}, "ground_state": {"method": "r²SCAN+rVV10", "program": "dft", "energy_above_hull_meV_per_atom": 211, "magnetic_order": "none"}, "notes_on_the_results": {"notes": ["Without the coupling, neither edge is a threefold level that lies clear of the other bands, so no split-off energy is given.", "Spins at the valence edge: the band's two branches lie within 1 meV of each other. Near the zone-boundary point k = (0.5, 0, 0) they have no splitting that is linear in k, or one with a coefficient under 0.05 eV Å.", "Spins at the conduction edge: the band's two branches lie within 1 meV of each other. The edge lies 0.177 Å⁻¹ from the zone-boundary point k = (0, 0, 0.5), where time reversal makes them meet, and 28 meV lower than the band there. That is more than the splitting, so the edge has been moved by something else, and no linear coefficient describes it.", "The remaining notes are on the crystal's structure and ground state.", "Its volume ends 6% smaller than in the measured structure from which it began. The calculation leaves out thermal and zero-point expansion."]}, "run_times": {"this_property": ["r²SCAN single point, 2 runs (58 atoms): 9 s (20 k-points) and 17 s (72 k-points) on 16 vCPUs (AMD EPYC).", "r²SCAN single point with band energies, 2 runs (58 atoms, 20 k-points): 17 s (bands at 20 k-points) and 23 s (bands at 55 k-points) on 16 vCPUs (AMD EPYC).", "r²SCAN+SOC single point with band energies (58 atoms, 20 k-points, with a search for the band edges over many further k-points): 2.2 min on 16 vCPUs (AMD EPYC).", "Together these used 54 vCPU-minutes."]}}